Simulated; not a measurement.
{"series": "Ions by the loss of Br from GeBrX, in the gas", "what_changes": "the ligand X", "about": "These values are gathered from the members' own records, and the series may have further members that aren't given here. A pair of members is compared in the methods that have both. The methods disagree on it if two put it in opposite orders, each by more than any stated margin, and it's otherwise too close to tell if one is within that margin. Signs are counted likewise. A percentage is null where the mean size is within the margin. Agreement between methods doesn't show that they're right.", "quantities": [{"quantity": "the threshold at 0 K of dissociative attachment, with the electron on what is lost, in eV", "methods_and_checks": ["A threshold is the least energy that an electron has to bring for the parts at rest, with no barrier or resonance calculated, and a negative one means that the step gives out energy. Single points in PySCF, in a triple-zeta basis with diffuse functions (quadruple zeta for CCSD(T)), on ωB97X-D3(BJ) structures, with a shared spin–orbit shift and, unless the value is vertical, zero-point energy. A member may never have been made. Each ion has the lowest form that any start reached. Other isomers weren't searched for, and may lie lower. Thresholds of attachment aren't checked against measurements."], "members": [{"member": "e⁻ + GeHBr → GeH + Br⁻ (X = H)", "ωB97M-V": 0.14, "PBE0-D3(BJ)": 0.24, "r²SCAN-D4": 0.21, "B2GP-PLYP-D3(BJ)": 0.22, "CCSD(T)": 0.13}, {"member": "e⁻ + GeMeBr → GeMe + Br⁻ (X = Me)", "ωB97M-V": 0.27, "PBE0-D3(BJ)": 0.34, "r²SCAN-D4": 0.32, "B2GP-PLYP-D3(BJ)": 0.34, "CCSD(T)": 0.27}, {"member": "e⁻ + GeFBr → GeF + Br⁻ (X = F)", "ωB97M-V": 0.29, "PBE0-D3(BJ)": 0.37, "r²SCAN-D4": 0.38, "B2GP-PLYP-D3(BJ)": 0.37, "CCSD(T)": 0.3}, {"member": "e⁻ + GeClBr → GeCl + Br⁻ (X = Cl)", "ωB97M-V": 0.15, "PBE0-D3(BJ)": 0.24, "r²SCAN-D4": 0.23, "B2GP-PLYP-D3(BJ)": 0.23, "CCSD(T)": 0.15}, {"member": "e⁻ + GeBr2 → GeBr + Br⁻ (X = Br)", "ωB97M-V": 0.11, "PBE0-D3(BJ)": 0.2, "r²SCAN-D4": 0.19, "B2GP-PLYP-D3(BJ)": 0.2, "CCSD(T)": 0.1}, {"member": "e⁻ + GeBrI → GeI + Br⁻ (X = I)", "ωB97M-V": 0.04, "PBE0-D3(BJ)": 0.13, "r²SCAN-D4": 0.11, "B2GP-PLYP-D3(BJ)": 0.13, "CCSD(T)": 0.03}], "agreement": {"margin": 0.05, "all methods": {"on_each_member's_sign": {"agree": 5, "disagree": 0, "too_close_to_tell": 1}, "on_each_pair's_order": {"agree": 11, "disagree": 0, "too_close_to_tell": 4}}, "PBE0-D3(BJ) against ωB97M-V": {"on_each_member's_sign": {"agree": 5, "disagree": 0, "too_close_to_tell": 1}, "on_each_pair's_order": {"agree": 11, "disagree": 0, "too_close_to_tell": 4}, "mean_difference": 0.0867, "mean_absolute_difference_as_percent_of_the_mean_size": 52.0, "mean_absolute_difference_in_changes_between_members_as_percent_of_their_mean_size": 10.3}, "r²SCAN-D4 against ωB97M-V": {"on_each_member's_sign": {"agree": 5, "disagree": 0, "too_close_to_tell": 1}, "on_each_pair's_order": {"agree": 11, "disagree": 0, "too_close_to_tell": 4}, "mean_difference": 0.0733, "mean_absolute_difference_as_percent_of_the_mean_size": 44.0, "mean_absolute_difference_in_changes_between_members_as_percent_of_their_mean_size": 13.8}, "B2GP-PLYP-D3(BJ) against ωB97M-V": {"on_each_member's_sign": {"agree": 5, "disagree": 0, "too_close_to_tell": 1}, "on_each_pair's_order": {"agree": 11, "disagree": 0, "too_close_to_tell": 4}, "mean_difference": 0.0817, "mean_absolute_difference_as_percent_of_the_mean_size": 49.0, "mean_absolute_difference_in_changes_between_members_as_percent_of_their_mean_size": 7.5}, "CCSD(T) against ωB97M-V": {"on_each_member's_sign": {"agree": 5, "disagree": 0, "too_close_to_tell": 1}, "on_each_pair's_order": {"agree": 11, "disagree": 0, "too_close_to_tell": 4}, "mean_difference": -0.00333, "mean_absolute_difference_as_percent_of_the_mean_size": 4.0, "mean_absolute_difference_in_changes_between_members_as_percent_of_their_mean_size": 8.0}}}, {"quantity": "the threshold at 0 K of dissociative ionisation, in eV", "methods_and_checks": ["A threshold is the least energy that an electron has to bring for the parts at rest, with no barrier or resonance calculated, and a negative one means that the step gives out energy. Single points in PySCF, in a triple-zeta basis with diffuse functions (quadruple zeta for CCSD(T)), on ωB97X-D3(BJ) structures, with a shared spin–orbit shift and, unless the value is vertical, zero-point energy. A member may never have been made. Each ion has the lowest form that any start reached. Other isomers weren't searched for, and may lie lower. The check that follows covers only the members that are marked as within it. On 16 measured thresholds of dissociative ionisation (of halomethanes, three hydrides and three carbonyls), ωB97M-V is off by a mean of 0.25 eV (2.1%), which passes the limit of 3% that was set beforehand, as do its trends."], "members": [{"member": "e⁻ + GeHBr → GeH⁺ + Br + 2 e⁻ (X = H)", "ωB97M-V": 11.05, "PBE0-D3(BJ)": 11.34, "r²SCAN-D4": 11.53, "B2GP-PLYP-D3(BJ)": 11.18, "CCSD(T)": 11.16}, {"member": "e⁻ + GeMeBr → GeMe⁺ + Br + 2 e⁻ (X = Me)", "ωB97M-V": 10.4, "PBE0-D3(BJ)": 10.62, "r²SCAN-D4": 10.76, "B2GP-PLYP-D3(BJ)": 10.53, "CCSD(T)": 10.54}, {"member": "e⁻ + GeFBr → GeF⁺ + Br + 2 e⁻ (X = F)", "ωB97M-V": 10.95, "PBE0-D3(BJ)": 11.2, "r²SCAN-D4": 11.34, "B2GP-PLYP-D3(BJ)": 11.07, "CCSD(T)": 11.05}, {"member": "e⁻ + GeClBr → GeCl⁺ + Br + 2 e⁻ (X = Cl)", "ωB97M-V": 10.69, "PBE0-D3(BJ)": 10.92, "r²SCAN-D4": 11.04, "B2GP-PLYP-D3(BJ)": 10.81, "CCSD(T)": 10.78}, {"member": "e⁻ + GeBr2 → GeBr⁺ + Br + 2 e⁻ (X = Br)", "ωB97M-V": 10.59, "PBE0-D3(BJ)": 10.8, "r²SCAN-D4": 10.91, "B2GP-PLYP-D3(BJ)": 10.69, "CCSD(T)": 10.67}, {"member": "e⁻ + GeBrI → GeI⁺ + Br + 2 e⁻ (X = I)", "ωB97M-V": 10.47, "PBE0-D3(BJ)": 10.64, "r²SCAN-D4": 10.73, "B2GP-PLYP-D3(BJ)": 10.51, "CCSD(T)": 10.47}], "agreement": {"margin": 0.05, "all methods": {"on_each_member's_sign": {"agree": 6, "disagree": 0}, "on_each_pair's_order": {"agree": 14, "disagree": 1}}, "PBE0-D3(BJ) against ωB97M-V": {"on_each_member's_sign": {"agree": 6, "disagree": 0}, "on_each_pair's_order": {"agree": 14, "disagree": 0, "too_close_to_tell": 1}, "mean_difference": 0.228, "mean_absolute_difference_as_percent_of_the_mean_size": 2.1, "mean_absolute_difference_in_changes_between_members_as_percent_of_their_mean_size": 15.2}, "r²SCAN-D4 against ωB97M-V": {"on_each_member's_sign": {"agree": 6, "disagree": 0}, "on_each_pair's_order": {"agree": 14, "disagree": 0, "too_close_to_tell": 1}, "mean_difference": 0.36, "mean_absolute_difference_as_percent_of_the_mean_size": 3.4, "mean_absolute_difference_in_changes_between_members_as_percent_of_their_mean_size": 27.6}, "B2GP-PLYP-D3(BJ) against ωB97M-V": {"on_each_member's_sign": {"agree": 6, "disagree": 0}, "on_each_pair's_order": {"agree": 14, "disagree": 0, "too_close_to_tell": 1}, "mean_difference": 0.107, "mean_absolute_difference_as_percent_of_the_mean_size": 1.0, "mean_absolute_difference_in_changes_between_members_as_percent_of_their_mean_size": 11.3}, "CCSD(T) against ωB97M-V": {"on_each_member's_sign": {"agree": 6, "disagree": 0}, "on_each_pair's_order": {"agree": 14, "disagree": 1}, "mean_difference": 0.0867, "mean_absolute_difference_as_percent_of_the_mean_size": 0.8, "mean_absolute_difference_in_changes_between_members_as_percent_of_their_mean_size": 16.7}}}, {"quantity": "the threshold at 0 K of dissociative attachment, with the electron on what remains, in eV", "methods_and_checks": ["A threshold is the least energy that an electron has to bring for the parts at rest, with no barrier or resonance calculated, and a negative one means that the step gives out energy. Single points in PySCF, in a triple-zeta basis with diffuse functions (quadruple zeta for CCSD(T)), on ωB97X-D3(BJ) structures, with a shared spin–orbit shift and, unless the value is vertical, zero-point energy. A member may never have been made. Each ion has the lowest form that any start reached. Other isomers weren't searched for, and may lie lower. Thresholds of attachment aren't checked against measurements."], "members": [{"member": "e⁻ + GeHBr → GeH⁻ + Br (X = H)", "ωB97M-V": 2.31, "PBE0-D3(BJ)": 2.28, "r²SCAN-D4": 2.19, "B2GP-PLYP-D3(BJ)": 2.37, "CCSD(T)": 2.24}, {"member": "e⁻ + GeMeBr → GeMe⁻ + Br (X = Me)", "ωB97M-V": 2.79, "PBE0-D3(BJ)": 2.75, "r²SCAN-D4": 2.68, "B2GP-PLYP-D3(BJ)": 2.83, "CCSD(T)": 2.7}, {"member": "e⁻ + GeFBr → GeF⁻ + Br (X = F)", "ωB97M-V": 2.62, "PBE0-D3(BJ)": 2.59, "r²SCAN-D4": 2.59, "B2GP-PLYP-D3(BJ)": 2.68, "CCSD(T)": 2.59}, {"member": "e⁻ + GeClBr → GeCl⁻ + Br (X = Cl)", "ωB97M-V": 2.16, "PBE0-D3(BJ)": 2.18, "r²SCAN-D4": 2.16, "B2GP-PLYP-D3(BJ)": 2.23, "CCSD(T)": 2.11}, {"member": "e⁻ + GeBr2 → GeBr⁻ + Br (X = Br)", "ωB97M-V": 2.02, "PBE0-D3(BJ)": 2.06, "r²SCAN-D4": 2.04, "B2GP-PLYP-D3(BJ)": 2.11, "CCSD(T)": 1.97}, {"member": "e⁻ + GeBrI → GeI⁻ + Br (X = I)", "ωB97M-V": 1.81, "PBE0-D3(BJ)": 1.87, "r²SCAN-D4": 1.85, "B2GP-PLYP-D3(BJ)": 1.92, "CCSD(T)": 1.76}], "agreement": {"margin": 0.05, "all methods": {"on_each_member's_sign": {"agree": 6, "disagree": 0}, "on_each_pair's_order": {"agree": 14, "disagree": 0, "too_close_to_tell": 1}}, "PBE0-D3(BJ) against ωB97M-V": {"on_each_member's_sign": {"agree": 6, "disagree": 0}, "on_each_pair's_order": {"agree": 15, "disagree": 0}, "mean_difference": 0.00333, "mean_absolute_difference_as_percent_of_the_mean_size": 1.6, "mean_absolute_difference_in_changes_between_members_as_percent_of_their_mean_size": 11.1}, "r²SCAN-D4 against ωB97M-V": {"on_each_member's_sign": {"agree": 6, "disagree": 0}, "on_each_pair's_order": {"agree": 14, "disagree": 0, "too_close_to_tell": 1}, "mean_difference": -0.0333, "mean_absolute_difference_as_percent_of_the_mean_size": 2.3, "mean_absolute_difference_in_changes_between_members_as_percent_of_their_mean_size": 17.8}, "B2GP-PLYP-D3(BJ) against ωB97M-V": {"on_each_member's_sign": {"agree": 6, "disagree": 0}, "on_each_pair's_order": {"agree": 15, "disagree": 0}, "mean_difference": 0.0717, "mean_absolute_difference_as_percent_of_the_mean_size": 3.1, "mean_absolute_difference_in_changes_between_members_as_percent_of_their_mean_size": 6.6}, "CCSD(T) against ωB97M-V": {"on_each_member's_sign": {"agree": 6, "disagree": 0}, "on_each_pair's_order": {"agree": 15, "disagree": 0}, "mean_difference": -0.0567, "mean_absolute_difference_as_percent_of_the_mean_size": 2.5, "mean_absolute_difference_in_changes_between_members_as_percent_of_their_mean_size": 5.3}}}]}